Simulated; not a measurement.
{"formula": "Y2In3", "space_group": "Fdd2", "property": "plasma frequency and Fermi velocity", "method": {"name": "r²SCAN", "program": "The DFT code and BoltzTraP2 26.3.1", "known_error": "In our tests on 28 metals, its plasma frequencies missed the measured ones by 13% in the median and were mostly too high, most of all in the magnets Fe and FeSn, at 1.7 and 2.6 times the measured."}, "notes": ["BoltzTraP2 interpolated the bands from 433 irreducible k-points. The sums over the Fermi surface are at 300 K, without spin–orbit coupling. The plasma frequency is Drude's, unscreened. All electrons are taken to have one mean free path λ, which isn't calculated. Correlations that make electrons heavier are left out."], "values": {"plasma_frequency_eV": 2.91, "rms_fermi_velocity_1e5_m_per_s": 3.53, "resistivity_times_mean_free_path_1e-16_ohm_m2": 22.2, "lowest_plasma_frequency_eV": 2.27, "highest_plasma_frequency_eV": 3.21, "resistivity_times_mean_free_path_along_best_axis_1e-16_ohm_m2": 17.7, "resistivity_times_mean_free_path_along_worst_axis_1e-16_ohm_m2": 34.7}, "structure": {"cell": {"a": 10.808, "b": 15.551, "c": 6.229}, "sites": [["Y", "16b", 0.0695, 0.1971, 0], ["In", "8a", 0, 0, 0.1363], ["In", "16b", 0.0651, 0.1152, 0.5104]], "relaxed_in": "r²SCAN", "starting_structure": "a calculated one from the Alexandria database"}, "ground_state": {"method": "r²SCAN", "program": "dft", "energy_above_hull_meV_per_atom": 19, "magnetic_order": "none"}, "notes_on_the_results": {"notes": ["The plasma frequency is 3.21 eV along c, 3.16 along a and 2.27 along b, with a root mean square of 2.91. On their own k-mesh, these sums have 0.68 states per eV and atom at the Fermi level.", "The resistivity times λ is 17.7 × 10⁻¹⁶ Ω m² along c, 20.0 along a and 34.7 along b, with a harmonic mean of 22.2."]}, "run_times": {"this_property": ["r²SCAN single point with band energies, 5 runs (10 atoms, 240 k-points): from 18 s (bands at 160 k-points) to 51 s (bands at 433 k-points) on 16 vCPUs (AMD EPYC), summing to 2.6 min.", "BoltzTraP2, band interpolation and Boltzmann transport, 3 runs (10 atoms, 6 bands): from 3 s (70 irreducible k-points) to 4 s (433 irreducible k-points) on 4 vCPUs (AMD EPYC), summing to 10 s.", "Together these used 43 vCPU-minutes."]}}